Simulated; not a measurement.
{"formula": "CdSb2", "space_group": "Pna2_1", "property": "surface energy and band edges", "of": {"face": "(1 1 0)", "termination": "Cd, with CdSb2 at 1.11 Å beneath it as cut"}, "method": {"name": "r²SCAN+rVV10 on a slab, with HSE06 for the band edges that are marked so", "program": "dft", "known_error": "In our tests on ten faces, ionisation energies were on average 0.4 eV off in HSE06 and 0.8 in r²SCAN, and up to 1.1 and 1.7 too low (MgO), and seven faces' affinities 0.3 and 0.4 eV off on average, and up to 0.9 and 1.2; the surface energy is untested."}, "notes": ["The cut breaks 7.7 Cd–Sb (2.82 to 2.86 Å) bonds per nm², for the two new faces together.", "The slab is bare and stoichiometric. A learned potential (PET-OMat) chose its cut and starting positions, from which r²SCAN+rVV10 relaxed it, with its middle held. A reconstruction may have been missed.", "The values leave out spin–orbit coupling.", "The remaining notes are on the crystal's structure and ground state.", "Without spin–orbit coupling, a narrow gap in r²SCAN+rVV10 of a compound of Sb, Te, Hg or Tl can be too wide as well as too narrow."], "caution": "Some of these results are doubtful; see the notes after them.", "values": {"surface_energy_J_per_m2": 0.43, "ionisation_energy_eV": 4.62, "electron_affinity_eV": 3.7, "ionisation_energy_hse06_eV": 4.73, "electron_affinity_hse06_eV": 3.5, "gap_at_face_eV": 0.92, "tensile_surface_stress_averaged_over_directions_N_per_m": 0.3, "outer_atoms_move_out_from_slab_middle_A": {"Cd": -1.15}}, "structure": {"cell": {"a": 11.131, "b": 6.187, "c": 6.156}, "sites": [["Cd", "4a", 0.1482, 0.1068, 0], ["Sb", "4a", 0.0036, 0.7591, 0.1597], ["Sb", "4a", 0.142, 0.423, 0.3297]], "relaxed_in": "r²SCAN+rVV10", "starting_structure": "a guess, made by putting other elements into another crystal's structure, and relaxing or resizing it with learned potentials", "slab": {"atoms": 36, "thickness_A": 16.2, "surface_cell": {"a": 6.16, "b": 12.73, "gamma": 90.0}}}, "ground_state": {"method": "r²SCAN+rVV10", "program": "dft", "energy_above_hull_meV_per_atom": 38, "magnetic_order": "none"}, "notes_on_the_results": {"notes": ["Relaxing moves Cd atoms by up to 1.2 Å, so the values are of a face that has rearranged, and may no longer end as it was cut.", "Another cut of this face gives 0.47 J/m².", "The remaining notes are on the crystal's structure and ground state.", "Another structure of this formula, one built by analogy with a form of CdAs₂, in space group I4_122, lies 18 meV per atom below the crystal."]}, "run_times": {"this_property": ["The learned potential PET-OMat, first guess at the structure, which DFT may not use (12 atoms): 8 s on 4 vCPUs (AMD EPYC).", "The learned potential PET-OMat, screening and relaxations of candidate slabs, 3 runs (at most 128 atoms): from 81 s (1 face) to 7.0 min (13 faces) on 16 vCPUs (AMD EPYC), summing to 9.9 min.", "r²SCAN+rVV10 relaxation in a fixed cell, 10 runs (cell with vacuum): from 14 s (12 atoms, 16 k-points, 4 steps) to 63 s (36 atoms, 8 k-points, 7 steps) on 16 vCPUs (AMD EPYC), summing to 7.2 min.", "r²SCAN+rVV10 single point, 8 runs: from 18 s (12 atoms, 90 k-points) to 51 s (24 atoms, 6 k-points, cell with vacuum) on 4 vCPUs (AMD EPYC), summing to 4.0 min.", "r²SCAN+rVV10 single point, 10 runs (cell with vacuum): from 17 s (24 atoms, 6 k-points) to 52 s (36 atoms, 15 k-points) on 16 vCPUs (AMD EPYC), summing to 5.4 min.", "r²SCAN+rVV10 single point with band energies, 5 runs (cell with vacuum): from 55 s (24 atoms, 25 k-points, bands at 20 k-points) to 2.4 min (36 atoms, 15 k-points, bands at 17 k-points) on 16 vCPUs (AMD EPYC), summing to 7.3 min.", "r²SCAN+rVV10 single point with band energies, 2 runs (12 atoms, bands at 1 k-point): 25 s (54 k-points) and 27 s (75 k-points) on 4 vCPUs (AMD EPYC).", "HSE06 single point with band energies (12 atoms, 54 k-points, bands at 6 k-points): 44 s on 32 vCPUs (AMD EPYC).", "HSE06 single point, 5 runs (cell with vacuum): from 29 s (12 atoms, 9 k-points) to 2.7 min (24 atoms, 6 k-points) on 16 vCPUs, summing to 8.5 min.", "Together these used 11 vCPU-hours.", "These runs were for 5 cuts of its faces together."]}}